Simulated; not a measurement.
{"formula": "Ir2ZrIn", "space_group": "I4/mmm", "property": "plasma frequency and Fermi velocity", "method": {"name": "r²SCAN", "program": "The DFT code and BoltzTraP2 26.3.1", "known_error": "In our tests on 28 metals, its plasma frequencies missed the measured ones by 13% in the median and were mostly too high, most of all in the magnets Fe and FeSn, at 1.7 and 2.6 times the measured."}, "notes": ["BoltzTraP2 interpolated the bands from 288 irreducible k-points. The sums over the Fermi surface are at 300 K, without spin–orbit coupling. The plasma frequency is Drude's, unscreened. All electrons are taken to have one mean free path λ, which isn't calculated. Correlations that make electrons heavier are left out."], "caution": "Some of these results are doubtful; see the notes after them.", "structure": {"cell": {"a": 4.329, "c": 7.295}, "sites": [["Ir", "4d", 0, 0.5, 0.25], ["Zr", "2a", 0, 0, 0], ["In", "2b", 0, 0, 0.5]], "relaxed_in": "r²SCAN", "starting_structure": "a calculated one from the Open Quantum Materials Database"}, "values": {"plasma_frequency_eV": 5.22, "rms_fermi_velocity_1e5_m_per_s": 8.73, "resistivity_times_mean_free_path_1e-16_ohm_m2": 16.0, "lowest_plasma_frequency_eV": 2.26, "highest_plasma_frequency_eV": 8.45, "resistivity_times_mean_free_path_along_best_axis_1e-16_ohm_m2": 6.22, "resistivity_times_mean_free_path_along_worst_axis_1e-16_ohm_m2": 74.7}, "ground_state": {"method": "r²SCAN", "program": "dft", "energy_above_hull_meV_per_atom": 0, "magnetic_order": "none"}, "notes_on_the_results": {"notes": ["The plasma frequency is 2.26 eV in the ab plane and 8.45 along c, with a root mean square of 5.22. On their own k-mesh, these sums have 0.23 states per eV and atom at the Fermi level.", "The resistivity times λ is 74.7 × 10⁻¹⁶ Ω m² in the ab plane and 6.22 along c, with a harmonic mean of 16.0.", "Its free electrons move almost only along one direction. Such a metal often opens a gap by a Peierls distortion, which needs a larger cell or less symmetry than the relaxation allows."]}, "run_times": {"this_property": ["r²SCAN single point with band energies, 3 runs (4 atoms, 9×9×9 k-mesh): from 9 s (bands at 105 k-points) to 15 s (bands at 320 k-points) on 4 vCPUs (AMD EPYC), summing to 35 s.", "BoltzTraP2, band interpolation and Boltzmann transport, 2 runs (4 atoms, 3 bands): 7 s (288 irreducible k-points) and 8 s (105 irreducible k-points) on 4 vCPUs (Intel Xeon).", "Together these used 3.3 vCPU-minutes."]}}